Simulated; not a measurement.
{"formula": "MoPd3Pt12", "space_group": "P4/mmm", "property": "relaxed structure and formation energy", "method": {"name": "r²SCAN", "program": "dft", "known_error": "On alloys and other crystals with few anions or none in our tests, it missed measured formation enthalpies by 0.05 eV per atom and volumes by 1.5% on average. Its competing phases and elements may have used any of our builds. Put on one zero, their energies agreed within 0.13 meV per atom in nine of ten, but about one magnetic run in fifty ended in another state."}, "notes": ["A learned potential took the relaxation's first steps, and DFT finished it. No distortion of lower symmetry was looked for, except any that an order of spins or orbitals brings, so the crystal may be unstable against one.", "The values with spin–orbit coupling rest on a further run, with no atom moved and the spins started along c. All the others leave it out.", "The hull is built from a list of measured and predicted phases of these elements, in the same method. Most of those were relaxed by a learned potential and then loosely by DFT, which in a few left the potential's cell as it was.", "In our tests the cohesive energies of 22 transition metals missed by 0.4 eV per atom on average, and a compound carries its elements' errors in proportion.", "The states at the Fermi level are averaged over about 0.1 eV.", "A label such as Pd1 counts that element's sites, in the structure's order.", "The formation energy is relative to bcc Mo, fcc Pd (ferromagnetic in r²SCAN, unlike the real metal; the moments lower that metal by about 10 meV per Pd atom) and fcc Pt.", "Our list of phases has no other structure of this formula, so none was compared."], "caution": "Some of these results are doubtful; see the notes after them.", "structure": {"cell": {"a": 3.926, "c": 15.742}, "sites": [["Mo", "1a", 0, 0, 0], ["Pd", "1b", 0, 0, 0.5], ["Pd", "2g", 0, 0, 0.2498], ["Pt", "1c", 0.5, 0.5, 0], ["Pt", "1d", 0.5, 0.5, 0.5], ["Pt", "2h", 0.5, 0.5, 0.2492], ["Pt", "4i", 0, 0.5, 0.1213], ["Pt", "4i", 0, 0.5, 0.3753]], "relaxed_in": "r²SCAN", "before_relaxation": {"source": "a calculated one from the Alexandria database", "space_group": "P4/mmm", "cell": {"a": 3.957, "c": 15.887}, "sites": [["Mo", "1a", 0, 0, 0], ["Pd", "1b", 0, 0, 0.5], ["Pd", "2g", 0, 0, 0.2492], ["Pt", "1c", 0.5, 0.5, 0], ["Pt", "1d", 0.5, 0.5, 0.5], ["Pt", "2h", 0.5, 0.5, 0.2491], ["Pt", "4i", 0, 0.5, 0.121], ["Pt", "4i", 0, 0.5, 0.3748]]}}, "values": {"formation_energy_eV_per_atom": -0.109, "energy_above_hull_meV_per_atom": 17, "cohesive_energy_eV_per_atom": 5.49, "band_gap_eV": 0.0, "states_at_fermi_level_per_eV_per_atom": 1.37, "unenhanced_sommerfeld_coefficient_mJ_per_K2_per_mol_of_atoms": 3.22, "density_g_per_cm3": 18.86, "volume_Å3_per_atom": 15.17, "magnetic_order": "ferrimagnetic", "kind_of_order_is_decided_in_this_method": false, "net_moment_μB_per_formula_unit": 0.88, "formation_energy_with_spin_orbit_eV_per_atom": -0.104, "band_gap_with_spin_orbit_eV": 0.0, "dimensions_of_bonding": 3, "is_polar": false, "nearest_neighbours_Å": {"Mo–Pt": 2.74, "Pt–Pt": 2.74, "Pd–Pt": 2.78}, "neighbours": {"Mo": "12 Pt (8 at 2.74 and 4 at 2.78 Å) [cuboctahedron]", "Pd1 and Pd2": "12 Pt at 2.78 to 2.82 Å [cuboctahedron]", "Pt1": "8 Pt at 2.74 Å and 4 Mo at 2.78 Å [cuboctahedron]", "Pt2, Pt3 and Pt5": "4 Pd at 2.78 to 2.79 Å and 8 Pt at 2.78 to 2.81 Å [cuboctahedron]", "Pt4": "2 Mo at 2.74 Å, 8 Pt (2 at 2.74, 4 at 2.78 and 2 at 2.81 Å) and 2 Pd at 2.82 Å [cuboctahedron]"}, "shortest_distances_of_other_pairs_Å": {"Mo–Mo": 3.93, "Pd–Pd": 3.93, "Mo–Pd": 3.93}, "lowest_mixture_of_other_formulas": [{"formula": "MoPt8", "space_group": "I4/mmm", "share_of_atoms": 0.482, "formation_energy_eV_per_atom": -0.194, "structure_is_from": "Alexandria"}, {"formula": "PdPt", "space_group": "R-3m", "share_of_atoms": 0.375, "formation_energy_eV_per_atom": -0.04, "structure_is_from": "the Materials Project"}, {"formula": "MoPt15", "space_group": "P4/mmm", "share_of_atoms": 0.143, "formation_energy_eV_per_atom": -0.121, "structure_is_from": "our own calculations"}], "energy_above_that_mixture_meV_per_atom": 17}, "notes_on_the_results": {"notes": ["The magnetic order is undecided, since the lowest states are too close to rank with confidence. DFT often gives a metal weak moments that the real one lacks, so this one's may not be real.", "Its states at the Fermi level have no value with spin–orbit coupling, since the ground state and the further runs with it and without it don't all have the same net moment, which may or may not be the coupling's doing.", "The moments vanish in a run with spin–orbit coupling, so the magnetic order that is given may exist only without it."]}, "run_times": {"relaxation_and_ground_state": ["The learned potential PET-MAD, first guess at the structure, which DFT may not use (16 atoms): 13 s on 4 vCPUs (Intel Xeon).", "r²SCAN single point, 3 runs (16 atoms): from 14 s (32 k-points, spin-polarised) to 29 s (243 k-points, light settings) on 4 vCPUs, summing to 68 s.", "r²SCAN single point, 11 runs: from 9 s (16 atoms, 243 k-points, spin-polarised, light settings) to 3.6 min (32 atoms, 576 k-points, spin-polarised) on 16 vCPUs, summing to 11 min.", "r²SCAN relaxation (16 atoms, 196 k-points, spin-polarised, 5 steps): 60 s on 16 vCPUs (AMD EPYC).", "r²SCAN single point, 6 runs (spin-polarised, light settings): from 76 s (32 atoms, 100 k-points) to 4.5 min (64 atoms, 50 k-points) on 16 vCPUs, summing to 17 min.", "r²SCAN single point with band energies (16 atoms, 1,152 k-points, bands at 111 k-points, spin-polarised): 52 s on 16 vCPUs (AMD EPYC).", "r²SCAN single point with density of states (16 atoms, 98 k-points, 784-point k-mesh for the density of states, spin-polarised): 29 s on 16 vCPUs (Intel Xeon).", "r²SCAN+SOC single point with density of states, 2 runs (16 atoms, 98 k-points, 784-point k-mesh for the density of states): 85 s to 6.8 min each on 16 vCPUs.", "r²SCAN+SOC single point with density of states (16 atoms, 98 k-points, 784-point k-mesh for the density of states): 62 min on 16 vCPUs (Intel Xeon).", "Together these used 27 vCPU-hours."]}}